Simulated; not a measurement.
{"formula": "Fr2HF", "space_group": "I4_1/amd", "property": "refractive index and optical absorption", "method": {"name": "r²SCAN+rVV10 by independent particles, moved to HSE06's gap, without excitons, local fields, phonons or spin–orbit coupling", "program": "dft", "known_error": "In our tests on 54 crystals with direct gaps over 1.2 eV, it missed the refractive index measured below the gap by 3% on average, while Abbe numbers were about a quarter too high, and absorption near the edge was often only half the measured."}, "notes": ["The onsets share the error of HSE06's gap. In our tests on 150 semiconductors to which it gave 1 to 4 eV, HSE06 missed the measured gap by 0.3 eV on average, and was up to about 1 eV too narrow in ionic ones.", "Coordinates of k are in the reciprocal axes of the conventional cell.", "The remaining notes are on the crystal's structure and ground state.", "Nearly all the compounds of Fr from which the hull is built are copies of like elements' compounds, so a missing competing phase is likelier than usual.", "The gap in r²SCAN+rVV10 is typically 20 to 30% too narrow, by our tests."], "structure": {"origin_choice": 2, "cell": {"a": 6.214, "c": 12.467}, "sites": [["Fr", "8e", 0, 0.25, 0.1325], ["H", "4a", 0, 0.75, 0.125], ["F", "4b", 0, 0.25, 0.375]], "relaxed_in": "r²SCAN+rVV10", "starting_structure": "a guess, made by putting other elements into another crystal's structure, with its cell estimated from like compounds, by learned potentials and a fit to DFT's volumes"}, "values": {"refractive_index_at_long_wavelengths": 1.72, "electronic_permittivity": 2.97, "refractive_index_at_589_nm": 1.76, "refractive_index_at_589_nm_by_polarisation": {"across c": 1.78, "along c": 1.74}, "birefringence_at_long_wavelengths": 0.026, "birefringence_at_589_nm": 0.036, "abbe_number": 22, "onset_of_direct_absorption_at_1_per_μm_eV": 3.59, "onset_above_band_gap_eV": 0.02, "onset_of_direct_absorption_at_10_per_μm_eV": 4.3, "direct_absorption_at_589_nm_per_μm": 0, "efficiency_of_an_ideal_solar_cell_0.5_μm_thick_by_direct_absorption_percent": 0.9}, "ground_state": {"method": "r²SCAN+rVV10", "program": "dft", "energy_above_hull_meV_per_atom": 3, "magnetic_order": "none"}, "notes_on_the_results": {"notes": ["Every transition is moved up by 0.67 eV, which makes the least direct gap 3.59 eV, as in HSE06. The band gap in HSE06 is 3.57 eV, and without phonons nothing is absorbed between the two.", "The transition across r²SCAN+rVV10's least direct gap, at the zone-boundary point k = (0.5, 0.5, 0), is weak: its Kane energy 2|p|²/m is 0.89 eV, as a mean over polarisations (1.2 across c and 0.33 along c). Several states lie at each end, and the Kane energy is summed over those at one end. The first transition at that point whose mean Kane energy is 1 eV or more lies 1.06 eV higher.", "The polarisations' onsets lie close together: their spread, from where one reaches 1 per μm to where all do, is 0.03 eV.", "Up to 11 eV, the mean ε₂, smoothed by 0.1 eV, has peaks of 1.7 at 5.0 eV, 1.0 at 6.2 eV, 2.8 at 7.6 eV and 1.5 at 9.0 eV."]}, "run_times": {"this_property": ["HSE06 single point with band energies (8 atoms, 75 k-points, bands at 4 k-points): 24 s on 16 vCPUs (Intel Xeon).", "r²SCAN+rVV10 single point with independent-particle optics, 2 runs (8 atoms, 75 k-points): 38 s (1 k-point for the optics, 19 empty bands) and 2.1 min (43 empty bands, k·p interpolation between the k-points) on 4 vCPUs (Intel Xeon).", "Together these used 17 vCPU-minutes."]}}